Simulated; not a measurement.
{"formula": "Sc6MgIn", "space_group": "P4/mmm", "property": "a calculation that gave no result", "of": {"calculation": "magnetocrystalline anisotropy", "settings": {"functional": "r2SCAN", "self-consistent": false}}, "method": {"name": "magnetocrystalline anisotropy, for the crystal as relaxed in r²SCAN", "program": "dft"}, "notes": ["The remaining notes are on the crystal's structure and ground state.", "r²SCAN can give a metal moments that are too large, or that the real one lacks, and can choose the wrong order."], "caution": "The crystal's structure or ground state is in some doubt; see the notes after the results.", "structure": {"cell": {"a": 4.545, "c": 9.205}, "sites": [["Sc", "1a", 0, 0, 0], ["Sc", "1b", 0, 0, 0.5], ["Sc", "4i", 0, 0.5, 0.2554], ["Mg", "1c", 0.5, 0.5, 0], ["In", "1d", 0.5, 0.5, 0.5]], "relaxed_in": "r²SCAN", "starting_structure": "a calculated one from the Alexandria database"}, "ground_state": {"method": "r²SCAN", "program": "dft", "energy_above_hull_meV_per_atom": 40, "magnetic_order": "ferromagnetic", "kind_of_order_is_decided_in_this_method": false}, "notes_on_the_results": {"notes": ["The anisotropy is not settled, since the spins' response to spin–orbit coupling could not be solved.", "The remaining notes are on the crystal's structure and ground state.", "The magnetic order is undecided, since the lowest states are too close to rank with confidence."]}, "run_times": {"this_calculation": ["r²SCAN single point with force-theorem magnetic anisotropy, stopped by an error (8 atoms, 216 k-points, spin-polarised): 24 s on 16 vCPUs (AMD EPYC)."]}}